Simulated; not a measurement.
{"series": "Ions by the loss of L from Ru(C4H6)L (L neutral), in the gas", "what_changes": "the ligand L", "about": "These values are gathered from the members' own records, and the series may have further members that aren't given here. A pair of members is compared in the methods that have both. The methods disagree on it if two put it in opposite orders, each by more than any stated margin, and it's otherwise too close to tell if one is within that margin. Signs are counted likewise. A percentage is null where the mean size is within the margin. Agreement between methods doesn't show that they're right.", "quantities": [{"quantity": "the threshold at 0 K of dissociative ionisation, in eV", "methods_and_checks": ["A threshold is the least energy that an electron has to bring for the parts at rest, with no barrier or resonance calculated, and a negative one means that the step gives out energy. Single points in PySCF, in a triple-zeta basis with diffuse functions (quadruple zeta for CCSD(T)), on ωB97X-D3(BJ) structures, with a shared spin–orbit shift and, unless the value is vertical, zero-point energy. A member may never have been made. Each ion has the lowest form that any start reached. Other isomers weren't searched for, and may lie lower. The check that follows covers only the members that are marked as within it. On 16 measured thresholds of dissociative ionisation (of halomethanes, three hydrides and three carbonyls), ωB97M-V is off by a mean of 0.25 eV (2.1%), which passes the limit of 3% that was set beforehand, as do its trends."], "members": [{"member": "e⁻ + Ru(C6H6)(C4H6) → Ru(C4H6)⁺ + C6H6 + 2 e⁻ (L = C6H6, benzene)", "ωB97M-V": 9.26, "PBE0-D3(BJ)": 9.28, "r²SCAN-D4": 9.4, "B2GP-PLYP-D3(BJ)": 9.88}, {"member": "e⁻ + Ru(PhEt)(C4H6) → Ru(C4H6)⁺ + PhEt + 2 e⁻ (L = PhEt, ethylbenzene)", "ωB97M-V": 9.38, "PBE0-D3(BJ)": 9.38, "r²SCAN-D4": 9.48, "B2GP-PLYP-D3(BJ)": 9.99}, {"member": "e⁻ + Ru(C4H6)(CO) → Ru(C4H6)⁺ + CO + 2 e⁻ (L = CO, carbonyl)", "ωB97M-V": 8.38, "PBE0-D3(BJ)": 8.73, "r²SCAN-D4": 8.96, "B2GP-PLYP-D3(BJ)": 8.88, "CCSD(T)": 8.69}], "agreement": {"margin": 0.05, "all methods": {"on_each_member's_sign": {"agree": 3, "disagree": 0}, "on_each_pair's_order": {"agree": 3, "disagree": 0}}, "PBE0-D3(BJ) against ωB97M-V": {"on_each_member's_sign": {"agree": 3, "disagree": 0}, "on_each_pair's_order": {"agree": 3, "disagree": 0}, "mean_difference": 0.123, "mean_absolute_difference_as_percent_of_the_mean_size": 1.4, "mean_absolute_difference_in_changes_between_members_as_percent_of_their_mean_size": 35.0}, "r²SCAN-D4 against ωB97M-V": {"on_each_member's_sign": {"agree": 3, "disagree": 0}, "on_each_pair's_order": {"agree": 3, "disagree": 0}, "mean_difference": 0.273, "mean_absolute_difference_as_percent_of_the_mean_size": 3.0, "mean_absolute_difference_in_changes_between_members_as_percent_of_their_mean_size": 48.0}, "B2GP-PLYP-D3(BJ) against ωB97M-V": {"on_each_member's_sign": {"agree": 3, "disagree": 0}, "on_each_pair's_order": {"agree": 3, "disagree": 0}, "mean_difference": 0.577, "mean_absolute_difference_as_percent_of_the_mean_size": 6.4, "mean_absolute_difference_in_changes_between_members_as_percent_of_their_mean_size": 12.0}}}, {"quantity": "the threshold at 0 K of dissociative attachment, with the electron on what remains, in eV", "methods_and_checks": ["A threshold is the least energy that an electron has to bring for the parts at rest, with no barrier or resonance calculated, and a negative one means that the step gives out energy. Single points in PySCF, in a triple-zeta basis with diffuse functions (quadruple zeta for CCSD(T)), on ωB97X-D3(BJ) structures, with a shared spin–orbit shift and, unless the value is vertical, zero-point energy. A member may never have been made. Each ion has the lowest form that any start reached. Other isomers weren't searched for, and may lie lower. Thresholds of attachment aren't checked against measurements."], "members": [{"member": "e⁻ + Ru(C6H6)(C4H6) → Ru(C4H6)⁻ + C6H6 (L = C6H6, benzene)", "ωB97M-V": 2.71, "PBE0-D3(BJ)": 2.6, "r²SCAN-D4": 2.63, "B2GP-PLYP-D3(BJ)": 3.1}, {"member": "e⁻ + Ru(PhEt)(C4H6) → Ru(C4H6)⁻ + PhEt (L = PhEt, ethylbenzene)", "ωB97M-V": 2.83, "PBE0-D3(BJ)": 2.7, "r²SCAN-D4": 2.71, "B2GP-PLYP-D3(BJ)": 3.21}, {"member": "e⁻ + Ru(C4H6)(CO) → Ru(C4H6)⁻ + CO (L = CO, carbonyl)", "ωB97M-V": 1.82, "PBE0-D3(BJ)": 2.05, "r²SCAN-D4": 2.19, "B2GP-PLYP-D3(BJ)": 2.11, "CCSD(T)": 1.76}], "agreement": {"margin": 0.05, "all methods": {"on_each_member's_sign": {"agree": 3, "disagree": 0}, "on_each_pair's_order": {"agree": 3, "disagree": 0}}, "PBE0-D3(BJ) against ωB97M-V": {"on_each_member's_sign": {"agree": 3, "disagree": 0}, "on_each_pair's_order": {"agree": 3, "disagree": 0}, "mean_difference": -0.00333, "mean_absolute_difference_as_percent_of_the_mean_size": 6.4, "mean_absolute_difference_in_changes_between_members_as_percent_of_their_mean_size": 35.6}, "r²SCAN-D4 against ωB97M-V": {"on_each_member's_sign": {"agree": 3, "disagree": 0}, "on_each_pair's_order": {"agree": 3, "disagree": 0}, "mean_difference": 0.0567, "mean_absolute_difference_as_percent_of_the_mean_size": 7.7, "mean_absolute_difference_in_changes_between_members_as_percent_of_their_mean_size": 48.5}, "B2GP-PLYP-D3(BJ) against ωB97M-V": {"on_each_member's_sign": {"agree": 3, "disagree": 0}, "on_each_pair's_order": {"agree": 3, "disagree": 0}, "mean_difference": 0.353, "mean_absolute_difference_as_percent_of_the_mean_size": 14.4, "mean_absolute_difference_in_changes_between_members_as_percent_of_their_mean_size": 9.9}}}]}